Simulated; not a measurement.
{"formula": "Mn2RuAl", "space_group": "F-43m", "property": "orbital make-up of the electronic states", "method": {"name": "r²SCAN, with Löwdin's projections of the states", "program": "our DFT code", "known_error": "In our tests on 61 crystals, our DFT code and VASP agreed within 0.05 eV on a centre and 1 point on a share nine times in ten, but another choice of orbitals often changes a share by 10 to 60% of itself, and typically moves a centre by 0.1 eV, or by 0.3 for an early metal's d and 0.7 for a metal's p."}, "notes": ["Our DFT code projects the states on free atoms' orbitals, made orthogonal by Löwdin's method, and our own script averages over energy, so counts and shares are approximate.", "A shell's centre is the mean energy of the middle 80% of its filled states, over all its element's atoms, and its marks are the means around their 10% and 90% points. Its count includes its share of the bonds, so a formally empty shell has one too.", "Energies are from the Fermi level, and states are counted down to −12 eV, or −17 for Al 3p. A shell may have gaps between its marks, so its centre is a mean and needn't be a level. Weight in a distant band can pull a mark far out, and the centre too.", "Densities of states are of both spins, and are converged to about 5%, except beside narrow peaks and in dips. Those at the Fermi level are averaged over about 0.1 eV, so beside a steep edge they take in its tail.", "The rest of the states lies in shells that aren't named, such as most elements' outer s, or in no orbital, as between the atoms. Most metals' empty p shells aren't projected on, so their neighbours' counts and shares take in part of that weight.", "The remaining notes are on the crystal's structure and ground state.", "r²SCAN can give a metal moments that are too large, or that the real one lacks, and can choose the wrong order.", "r²SCAN's large moments on Mn made several metals' volumes over 5% too large in our tests."], "caution": "The crystal's structure or ground state is in some doubt; see the notes after the results.", "values": {"filled_shells": {"Mn 3d": {"electrons_per_atom": 5.6, "centre_eV": -3.16, "lower_mark_eV": -4.8, "upper_mark_eV": -1.3}, "Ru 4d": {"electrons_per_atom": 7.6, "centre_eV": -2.64, "lower_mark_eV": -4.8, "upper_mark_eV": -1.1}, "Al 3p": {"electrons_per_atom": 2.6, "centre_eV": -3.62, "lower_mark_eV": -6.1, "upper_mark_eV": -1.0}}, "states_at_the_fermi_level_per_eV_per_atom": 0.34, "mean_states_per_eV_per_atom_in_ranges_from_the_fermi_level": {"−1.5 to 0 eV": 0.63, "−0.3 to 0 eV": 0.39, "0 to 0.3 eV": 0.34, "0 to 1.5 eV": 0.76}, "shares_at_the_fermi_level_percent": {"Mn 3d": 42, "Ru 4d": 29, "Al 3p": 16, "the rest": 13}, "states_at_the_fermi_level_per_eV_per_atom_of_its_element": {"Mn 3d": 0.28, "Ru 4d": 0.39, "Al 3p": 0.21}}, "structure": {"cell": {"a": 6.054}, "sites": [["Mn", "4a", 0, 0, 0], ["Mn", "4c", 0.25, 0.25, 0.25], ["Ru", "4b", 0.5, 0.5, 0.5], ["Al", "4d", 0.75, 0.75, 0.75]], "relaxed_in": "r²SCAN", "starting_structure": "a calculated one from the Alexandria database"}, "ground_state": {"method": "r²SCAN", "program": "our DFT code", "energy_above_hull_meV_per_atom": 17, "magnetic_order": "antiferromagnetic"}, "notes_on_the_results": {"notes": ["Within 1.5 eV of the Fermi level the density of states, per eV and atom and averaged over about 0.1 eV, is highest (1.56) at −1.40 eV. Within 1.5 eV of the Fermi level it is lowest (0.29) at −0.65 eV.", "The remaining notes are on the crystal's structure and ground state.", "In its magnetic order, a distortion strains the crystal by up to 0.4% and shifts atoms by up to 0.07 Å, which is averaged out in the structure that is given."]}, "run_times": {"this_property": ["Our DFT code, r²SCAN single point with density of states (8 atoms, 10×10×10 k-mesh, 18×18×18 k-mesh for the density of states, spin-polarised): 53 s on 16 vCPUs (AMD EPYC)."]}}